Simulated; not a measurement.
{"formula": "RbSc3F10", "space_group": "Pmma", "property": "elastic stiffness", "method": {"name": "r²SCAN, from the stresses under strains of about 1% with the atoms relaxed, at 0 K", "program": "dft", "known_error": "In our tests of r²SCAN on semiconductors and insulators without moments, the bulk modulus was typically 6% from the measured one (167 crystals), and the shear modulus 4%, mostly too high (57)."}, "notes": ["The constants are the independent ones, in Voigt's notation, with x along a and y in the plane of a and b.", "The first three moduli are a polycrystal's, as Hill's means of Reuss's and Voigt's bounds, and they give the sound speeds and the Debye temperature. The hydrostatic bulk modulus is a single crystal's, in the limit of zero pressure. The minimum conductivity is Cahill's estimate of what vibrations alone would carry in the same solid fully disordered, at high temperature, and isn't the crystal's.", "An elastically stable crystal can still have unstable vibrations.", "The remaining notes are on the crystal's structure and ground state.", "The gap of a halide in r²SCAN is typically 25 to 35% too narrow, by our tests."], "caution": "Some of these results are doubtful; see the notes after them.", "structure": {"cell": {"a": 7.921, "b": 7.587, "c": 6.605}, "sites": [["Rb", "2e", 0.25, 0, 0.0145], ["Sc", "2b", 0, 0.5, 0], ["Sc", "4h", 0, 0.2299, 0.5], ["F", "2d", 0, 0.5, 0.5], ["F", "2f", 0.25, 0.5, 0.0745], ["F", "4i", 0.0215, 0, 0.677], ["F", "4k", 0.25, 0.2193, 0.4381], ["F", "8l", 0.0467, 0.3044, 0.8024]], "relaxed_in": "r²SCAN", "starting_structure": "a calculated one from the Materials Cloud three-dimensional crystals database, as copied in the data set Massive Atomic Diversity"}, "values": {"bulk_modulus_GPa": 45.1, "shear_modulus_GPa": 33.4, "young_modulus_GPa": 80.4, "poisson_ratio": 0.2, "elastically_stable": true, "elastic_constants_GPa": {"C11": 123, "C12": -4.9, "C13": -21.3, "C22": 190, "C23": 47.9, "C33": 92.2, "C44": 27.5, "C55": 20.8, "C66": 17.9}, "density_g_per_cm3": 3.43, "hydrostatic_bulk_modulus_GPa": 40.5, "bulk_modulus_bounds_GPa": [40.5, 49.8], "shear_modulus_bounds_GPa": [28.0, 38.8], "universal_anisotropy_index": 2.2, "bulk_over_shear_modulus": 1.35, "young_moduli_along_x_y_z_GPa": [118, 164, 76.8], "linear_compressibilities_along_x_y_z_per_TPa": [10.3, 2.53, 11.9], "longitudinal_sound_speed_km_per_s": 5.11, "transverse_sound_speed_km_per_s": 3.12, "mean_sound_speed_km_per_s": 3.44, "debye_temperature_K": 424, "minimum_lattice_thermal_conductivity_W_per_m_K": 1.1}, "ground_state": {"method": "r²SCAN", "program": "dft", "energy_above_hull_meV_per_atom": 2, "magnetic_order": "none"}, "notes_on_the_results": {"notes": ["The crystal is so anisotropic that its polycrystal's shear modulus, and what follows from that, is only a rough guide."]}, "run_times": {"this_property": ["r²SCAN relaxation in a fixed cell for the elastic constants, 7 runs (28 atoms, 48 k-points): from 9 s (1 step) to 36 s (4 steps) on 16 vCPUs, summing to 3.0 min."]}}